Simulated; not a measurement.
{"formula": "InAlO3", "space_group": "P6_3/mmc", "property": "point defect", "of": {"defect": "Mg on Al's site"}, "method": {"name": "r²SCAN supercell at one k-point, searched from several starting structures in PBEsol, corrected for its size, and set against HSE06's band edges", "program": "VASP 6.6.1, with our DFT code for the band edges and the permittivity, and pydefect 0.10.1 for the correction", "known_error": "Twenty-four acceptors' levels were 0.26 eV from measured ones on average, and mostly too deep, and localised holes were up to 0.8 eV too deep; formation energies were 0.5 eV off for Schottky and Frenkel pairs, nearly all in halides, and a like calculation of neutral oxygen vacancies was 0.8 eV off."}, "notes": ["Charges from +1 to −1 were calculated, in a supercell of 90 atoms whose images lie 9.8 Å apart. There, at one mean-value k-point, away from Γ, VASP relaxed ten defect structures with PBEsol, and then, with r²SCAN, the best at each charge that the defect held. A relaxation stops, often at its first step in the second functional, once it is predicted to gain under 4 meV more in the first or 8 meV in the second, and that gain is counted. One that runs out of steps may have up to 50 meV left. The size correction (after Kumagai and Oba) uses a static permittivity of 8.9 to 11.7 by axis.", "The remaining notes are on the crystal's structure and ground state.", "The gap in r²SCAN is typically 20 to 30% too narrow, by our tests."], "caution": "Some of these results are doubtful; see the notes after them.", "structure": {"cell": {"a": 3.251, "c": 11.871}, "sites": [["In", "2a", 0, 0, 0], ["Al", "2c", "1/3", "2/3", 0.25], ["O", "2b", 0, 0, 0.25], ["O", "4f", "1/3", "2/3", 0.0917]], "relaxed_in": "r²SCAN", "starting_structure": "a calculated one from the Materials Project"}, "values": {"host_band_gap_eV": 4.05, "stable_charges": [0, -1], "further_charges_may_be_stable": true, "transition_levels": [{"charges": "0/-1", "above_valence_band_eV": 1.41, "below_conduction_band_eV": 2.65, "kind": "hole localised at the defect"}], "formation_energy_with_fermi_level_at_valence_band_top_eV": {"+1": 2.17, "0": 1.34, "-1": 2.75}, "formation_energy_with_fermi_level_in_mid_gap_eV": 0.72, "growth_for_these_energies": {"favours_the_defect": "most", "chemical_potentials_from_elements_at_0_K_eV": {"Mg": -5.14, "Al": -6.62}, "in_equilibrium_with": ["the phases into which the crystal would decompose, in its place", "O₂ gas at 1000 K and 1 bar", "solid Al₂O₃ from the Materials Project", "solid MgAl₂O₄ from the Materials Project"]}, "unpaired_electrons": {"0": 1, "-1": 0}, "capture_of_a_carrier": {"charge_before": 0, "captures": "electron", "zero_phonon_line_eV": 2.65, "relaxation_energy_eV": 1.08, "mean_phonon_energy_meV": 67, "huang_rhys_factor": 16.0, "classical_barrier_to_nonradiative_capture_eV": 0.57, "emission_peak_if_radiative_eV": 1.57, "emission_width_at_300_K_eV": 0.68}}, "ground_state": {"method": "r²SCAN", "program": "our DFT code", "energy_above_hull_meV_per_atom": 32, "magnetic_order": "none"}, "notes_on_the_results": {"notes": ["Aligned by the mean electrostatic potential, HSE06's valence-band top lies 0.84 eV below r²SCAN's, and its conduction-band bottom 0.17 eV above r²SCAN's, whose gap is 3.05 eV with the supercell's settings. Unless it is said below, a deep level stays put while those edges move, so its depth changes by that edge's shift.", "At the level (0/−1) the hole is localised on a single O (one with 2 Al and 1 Mg neighbours). Its energy is taken from the orbital that it empties, in the distorted cell with that orbital filled, since r²SCAN would spread it out, and moves with the valence-band top from r²SCAN to HSE06. It isn't known whether the defect can turn positive, since no starting structure put a second hole into the first one's distortion.", "At a charge of −1, it has 5 O at 1.97 to 2.03 Å, where Al had 5 O at 1.88 Å. At a charge of 0 the defect has the localised hole. 74% of its orbital is on one O. The O's 2 bonds to Al, of 1.81 Å, lengthen by 0.08 Å, and its bond to Mg, of 2.03 Å, lengthens by 0.11 Å.", "These energies put the crystal 32 meV per atom above its competing phases of other formulas, so it is taken as level with them, which narrows the chemical potentials' range or fixes them.", "At a charge of 0 the defect can capture an electron from the conduction-band bottom, which frees 2.65 eV. The atoms then move, by 2.3 amu^½ Å in mass-weighted distance, and give 1.08 eV to phonons, so the emission peaks at 1.57 eV. Of that relaxation, 0.29 eV is the correction for the cell's size, mostly for the ions' polarisation beyond it. The motion and its forces are only those within the cell. By the forces that set off that motion, the phonons' mean energy is 67 meV, and so the Huang–Rhys factor is 16. That makes the band 0.63 eV wide at half its height in the cold, and 0.68 eV at 300 K. The two states' parabolas cross 0.57 eV up, which is the classical barrier to capture without light. Any error in HSE06's gap passes into these energies. Stiff modes rule the phonons' mean energy, so the Huang–Rhys factor is a lower bound. In our tests in GaN, this method's emission peaks were 0.15 to 0.9 eV too low.", "By this method a hole also traps itself in the perfect crystal, by 0.68 eV, so no more than the rest of its depth binds it to the defect.", "O₂ is taken as no richer than at 1000 K and 1 bar, and all else is at 0 K. With the Fermi level less than 1.30 eV below the conduction-band bottom its energy is below zero, so it would form until it had pushed the Fermi level back.", "Only the nearest neighbours are listed, so longer bonds may be left out. HSE06 often makes so wide a gap too narrow, by a few tenths of an eV or, in the widest, by over 2 eV, so levels may lie further from one edge or both than is given, and one just inside the true gap may be missed. The edges' error also passes into the formation energies of charged states, and of those with a shallow or localised carrier.", "The remaining notes are on the crystal's structure and ground state.", "An estimate puts this formula's other structure higher. It rests on a stored DFT result in our DFT code's r²SCAN+rVV10, shifted by a fit to the scale of our DFT code's r²SCAN. Only the shift depends on a structure that a learned potential relaxed."]}, "run_times": {"this_property": ["Our DFT code, r²SCAN single point (10 atoms, 98 k-points): 3 s on 4 vCPUs (AMD EPYC 9R45).", "Our DFT code, HSE06 single point with band energies (10 atoms, 72 k-points, bands at 1 k-point): 7 s on 16 vCPUs (AMD EPYC).", "Our DFT code, r²SCAN single point with band energies (10 atoms, 243 k-points, bands at 4 k-points): 6 s on 4 vCPUs (AMD EPYC 7R13).", "Our DFT code, r²SCAN DFPT Γ-point phonons, permittivity and Born charges with their ground state (10 atoms, 98 k-points, further k-points of its own for the field's response): 20 s on 4 vCPUs (AMD EPYC 9R45).", "pydefect, finite-size charge corrections, 14 runs: 2 to 6 s each on 4 vCPUs, summing to 44 s.", "Its runs, timed or not, include those on the perfect crystal, and any on an element, but not those behind its hull of competing phases."]}}